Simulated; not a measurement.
{"material": "A free film of polar orthorhombic (Pca2₁) ZrO2 with (100) faces, 6 layers of cations thick, at its crystal's own lattice, with 2 × (O replaced by 2 F) on each face of the cell", "series": ["A free film of polar orthorhombic (Pca2₁) ZrO2 with (100) faces, 6 layers of cations thick, at its crystal's own lattice, with both faces ended alike. What changes is the ending.", "A free film of a compound in the phase polar orthorhombic (Pca2₁) with (100) faces, 6 layers of cations thick, at its crystal's own lattice, with 2 × (O replaced by 2 F) on each face of the cell. What changes is the compound.", "A free film of ZrO2 with faces that come from the fluorite cube's {100}, 6 layers of cations thick, at its crystal's own lattice, with 2 × (O replaced by 2 F) on each face of the cell. What changes is the phase and its face.", "A free film of polar orthorhombic (Pca2₁) ZrO2 with (100) faces, 6 layers of cations thick, at its crystal's own lattice, with n × (O replaced by 2 F) on each face of the cell. What changes is the number n.", "A free film of polar orthorhombic (Pca2₁) ZrO2 with (100) faces, at its crystal's own lattice, with 2 × (O replaced by 2 F) on each face of the cell. What changes is the thickness."], "method": "Plane-wave PAW DFT in VASP 6.6.1, with static nuclei and a 600 eV cutoff, on a neutral periodic film of Zr12O20F8 with 14 Å of vacuum and a dipole correction. It was cut from the crystal's r²SCAN+rVV10 structure (indexed on a cell of 5.273, 5.062 and 5.085 Å at 90.0°, 90.0° and 90.0°), with a face of 5.062 × 5.085 Å at 90.0°. Energies are on a 2×2 k-mesh that is shifted off Γ. Levels are on a 2×2 one with Γ, which can miss a band's edge, and so are HSE06's energies, as differences from r²SCAN+rVV10's. One-shot HSE06 is HSE06's energy and levels on r²SCAN+rVV10's orbitals, without self-consistency. There is no vibrational energy, substrate or electrode. The learned potential PET-MAD, with an electrostatic term of ours, relaxed 519 arrangements of a face on 1 cut of the crystal, with the inside held, and then 16 whole films. With its steps, r²SCAN+rVV10 relaxed 1 structure. No larger cell was searched, and no other phase unless the film fell into it. Every atom was free, with no symmetry. The other functionals' values are single points on that structure and on its crystal's. By our own marks, a film keeps its phase if at most a twentieth of its middle layers' bonds break, as few are new, and as vectors they lie within 0.35 Å of the crystal's on average. A bond that moves by over 1.2 Å counts as broken.", "known_errors": ["We have no measured energy for this sort of ending.", "The crystals' ionisation energies in HSE06, one-shot or self-consistent, against 9 from photoemission on oxides and GaN: 7% off on average (our mark is 10%), and 3 are too large in size; the changes between them are 71% off (mark 50%), and 24 of 27 go the right way. This missed our marks.", "A search with twice the effort, from another seed, found a lower form, by over 0.02 J/m², in 3 of 34 films with an ending or moved ions that keep their phase. The largest gain was 0.09 J/m², or 8% of their mean surface energy.", "The records give the forms so found, but a film with no such start may have missed as much.", "In PBEsol, Quantum ESPRESSO's energies for each area differ from VASP's by 1.1% on average, in 82 of our bare films.", "On average over the 319 of our bare ZrO2 films that had both, one-shot HSE06 differs from self-consistent HSE06 by 0.2% in the energy for each area, +0.05 eV (+0.6%) in the ionisation energy and +0.12 eV (+2.4%) in the gap."], "doubts": ["Some of these results are doubtful; see the notes after them."], "thickness_at_the_crystal's_density_nm": 1.58, "r²SCAN+rVV10_phase": "Of the 42 bonds that its middle has as cut, it has broken 0, and it has made 0 new. As vectors they lie 0.01 Å from the crystal's. The coordination there is 6.8. So it keeps its phase.", "energies": {"about": "The film's energy over that of its crystal and the gases, for the area of its two faces, so it's their mean. The cell takes up 8 HF and gives off 4 H2O, as free molecules at 0 K.", "surface_energy_J_per_m2": {"r²SCAN+rVV10": -1.098, "r²SCAN": -1.239, "PBEsol": -1.035, "LDA": -1.159, "one-shot HSE06": -1.099, "HSE06": -1.105}, "the_compound's_usual_phase": "monoclinic (P2₁/c)", "the_film's_energy_over_that_phase's_crystal_and_the_gases_meV_per_cation": {"r²SCAN+rVV10": -259.3, "r²SCAN": -281.8, "PBEsol": -224.8, "LDA": -270.2, "one-shot HSE06": -231.9, "HSE06": -233.2}, "its_own_crystal's_part_of_that_meV_per_cation": {"r²SCAN+rVV10": 34.8, "r²SCAN": 50.0, "PBEsol": 52.3, "LDA": 40.1, "one-shot HSE06": 62.4, "HSE06": 62.7}, "coverage": "7.77 × (O replaced by 2 F) per nm²", "energy_of_the_change_from_the_bare_film_eV": {"for": "each (O replaced by 2 F)", "r²SCAN+rVV10": -2.301, "r²SCAN": -2.204, "PBEsol": -2.001, "LDA": -2.326, "one-shot HSE06": -1.985, "HSE06": -1.991, "methods_agree_on_the_sign": "yes"}}, "r²SCAN+rVV10_stress": {"about": "The film's stress beyond its crystal's, as the mean of its two faces. It's positive where a face would shrink, and x is along the cell's first axis.", "surface_stress_N_per_m": {"xx": 0.42, "yy": -0.45, "xy": 0.77}}, "r²SCAN+rVV10_polarisation": {"cations'_mean_shift_against_the_anions_along_x_y_and_the_normal_A": {"in_the_crystal": [0.0, -0.289, 0.0], "in_the_film's_middle": [-0.001, -0.293, 0.0]}, "about_that_shift": "The film's is the crystal's, plus the mean change in each middle cation's offset from the centre of the 8 anions that are its nearest in the unstrained crystal.", "that_shift_in_the_middle_along_the_crystal's_as_percent_of_it": 101}, "levels_eV": {"the_top's_vacuum_over_the_bottom's": {"r²SCAN+rVV10": 0.0, "r²SCAN": 0.0, "PBEsol": 0.0, "LDA": 0.0, "HSE06": 0.0}, "about_the_edges": "Against the vacuum beside each face. The film's own edges are its last filled and first empty levels, wherever in the film they lie. The crystal's edges are those of the bulk, placed by the mean potential at the middle layers' cations, so they leave out surface states and confinement.", "the_film's_own_edges": {"r²SCAN+rVV10": {"top": {"ionisation_energy": 9.48, "electron_affinity": 4.94}, "bottom": {"ionisation_energy": 9.48, "electron_affinity": 4.94}, "gap": 4.54}, "one-shot HSE06": {"top": {"ionisation_energy": 10.23, "electron_affinity": 4.47}, "bottom": {"ionisation_energy": 10.24, "electron_affinity": 4.48}, "gap": 5.76}, "HSE06": {"top": {"ionisation_energy": 10.35, "electron_affinity": 4.68}, "bottom": {"ionisation_energy": 10.35, "electron_affinity": 4.68}, "gap": 5.67}}, "the_crystal's_edges": {"r²SCAN+rVV10": {"top": {"ionisation_energy": 9.37, "electron_affinity": 4.99}, "bottom": {"ionisation_energy": 9.37, "electron_affinity": 4.99}, "gap": 4.38}, "one-shot HSE06": {"top": {"ionisation_energy": 10.12, "electron_affinity": 4.51}, "bottom": {"ionisation_energy": 10.12, "electron_affinity": 4.51}, "gap": 5.61}, "HSE06": {"top": {"ionisation_energy": 10.24, "electron_affinity": 4.74}, "bottom": {"ionisation_energy": 10.24, "electron_affinity": 4.74}, "gap": 5.51}}, "change_in_the_crystal's_ionisation_energy_from_the_bare_film_as_the_faces'_mean": {"r²SCAN+rVV10": 1.59, "one-shot HSE06": 1.59, "HSE06": 1.7, "methods_agree_on_the_sign": "yes"}}, "r²SCAN+rVV10_structure": {"about": "Coordinations are Hoppe's effective ones, with their weighted bond lengths. An anion's charge is Bader's, with its hydrogens'. A face's anions are those down to 1.2 Å under its outer layer of cations.", "space_group_within_0.05_A": "Pc", "its_cut_leaves_two_like_faces": true, "the_crystal": {"coordination": 6.8, "bond_A": 2.148, "bader_charge_e": 2.68, "anions": ["4 O on 3 cations at 2.12 Å, -1.33 e", "4 O on 4 cations at 2.19 Å, -1.35 e"]}, "layers_of_cations_from_the_top": {"coordination": [6.5, 6.8, 6.8, 6.8, 6.8, 6.5], "bond_A": [2.095, 2.151, 2.149, 2.149, 2.151, 2.095], "bader_charge_e": [2.77, 2.68, 2.68, 2.68, 2.68, 2.77]}, "spacings_between_them_A": [2.662, 2.636, 2.636, 2.636, 2.663], "their_changes_from_the_crystal's_percent": [1.0, 0.0, 0.0, 0.0, 1.0], "each_face's_anions_and_any_foreign_ones_inside": {"top": ["1 F on 1 cation at 1.90 Å, -0.66 e", "3 F on 2 cations at 2.11 Å, -0.74 e", "1 O on 3 cations at 2.13 Å, -1.33 e"], "bottom": ["1 F on 1 cation at 1.90 Å, -0.66 e", "3 F on 2 cations at 2.11 Å, -0.74 e", "1 O on 3 cations at 2.13 Å, -1.33 e"]}, "cell_A": [[5.062, 0.0, 0.0], [0.0, 5.085, 0.0], [0.0, 0.0, 31.0]], "fractional_positions": {"F": "0.0847 0.1859 0.7748; 0.5248 0.9776 0.7493; 0.5880 0.4771 0.7488; 0.0868 0.6315 0.7309; 0.0864 0.1315 0.2690; 0.5875 0.9772 0.2512; 0.5244 0.4776 0.2507; 0.0843 0.6860 0.2252", "Zr": "0.2657 0.2471 0.7222; 0.7259 0.7491 0.7048; 0.7323 0.2479 0.6331; 0.2684 0.7464 0.6221; 0.2670 0.2464 0.5479; 0.7325 0.7463 0.5372; 0.7324 0.2463 0.4628; 0.2669 0.7465 0.4521; 0.2682 0.2464 0.3780; 0.7321 0.7479 0.3669; 0.7255 0.2491 0.2953; 0.2653 0.7472 0.2779", "O": "0.9368 0.1116 0.6908; 0.4498 0.4987 0.6716; 0.4679 0.9970 0.6674; 0.9228 0.6140 0.6498; 0.0706 0.1117 0.6053; 0.5406 0.4972 0.5875; 0.5378 0.9972 0.5823; 0.0718 0.6108 0.5650; 0.9285 0.1104 0.5201; 0.4608 0.4974 0.5028; 0.4608 0.9974 0.4972; 0.9285 0.6104 0.4799; 0.0716 0.1108 0.4350; 0.5377 0.4972 0.4177; 0.5404 0.9973 0.4125; 0.0704 0.6117 0.3947; 0.9225 0.1140 0.3503; 0.4676 0.4970 0.3326; 0.4495 0.9988 0.3285; 0.9365 0.6117 0.3092"}}, "notes_on_the_results": {"doubts": ["The bare film that its change counts from is only metastable, 0.03 J/m² over one that has left the phase, in r²SCAN+rVV10."]}, "run_times": ["a crystal's r²SCAN+rVV10 relaxation in VASP, with steps from PET-MAD, 2 runs (12 atoms): 274 to 1,361 s each on 16 vCPUs (AMD EPYC).", "a search of the faces with the learned potential PET-MAD, 5 runs (36 to 40 atoms): 91 to 219 s each on 16 vCPUs (AMD EPYC, Intel Xeon).", "a film's r²SCAN+rVV10 relaxation in VASP, with steps from PET-MAD, 3 runs (36 to 40 atoms): 494 to 1,897 s each on 16 vCPUs (AMD EPYC).", "relaxations with the learned potential PET-MAD, 3 runs (36 to 40 atoms): 32 to 49 s each on 8 vCPUs (AMD EPYC, Intel Xeon).", "a film's single points in VASP, in r²SCAN+rVV10, r²SCAN, PBEsol and the LDA, with Bader's charges by critic2, 2 runs (36 to 40 atoms): 513 to 774 s each on 16 vCPUs (AMD EPYC, Intel Xeon).", "a film's one-shot HSE06 single point in VASP, after one in r²SCAN+rVV10, 2 runs (36 to 40 atoms): 331 to 397 s each on 16 vCPUs (AMD EPYC).", "a film's HSE06 single point in VASP, after one in r²SCAN+rVV10, 2 runs (36 to 40 atoms): 2,186 to 3,378 s each on 32 vCPUs (AMD EPYC, Intel Xeon).", "a crystal's single points in VASP, in r²SCAN+rVV10, r²SCAN, PBEsol and the LDA, with Bader's charges by critic2 (12 atoms): 202 s on 8 vCPUs (AMD EPYC).", "a crystal's one-shot HSE06 single point in VASP, after one in r²SCAN+rVV10, 3 runs (12 atoms): 118 to 197 s each on 8 vCPUs (AMD EPYC).", "a crystal's HSE06 single point in VASP, after one in r²SCAN+rVV10 (12 atoms): 620 s on 16 vCPUs (AMD EPYC).", "a crystal's single points in VASP, in r²SCAN+rVV10, r²SCAN, PBEsol and the LDA, with Bader's charges by critic2, 2 runs (12 atoms): 179 to 240 s each on 16 vCPUs (AMD EPYC).", "a crystal's HSE06 single point in VASP, after one in r²SCAN+rVV10, 2 runs (12 atoms): 1,148 to 1,197 s each on 32 vCPUs (AMD EPYC).", "a molecule's r²SCAN+rVV10 relaxation in VASP, and its single points in the other functionals, 2 runs (2 to 3 atoms): 457 to 496 s each on 16 vCPUs (AMD EPYC)."]}